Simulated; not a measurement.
{"formula": "KCuZrSe3", "space_group": "Cmcm", "property": "doping limits", "method": {"name": "r²SCAN supercells of the charged native defects, at one k-point, corrected for their size, and set against HSE06's band edges", "program": "VASP 6.6.1, with our DFT code for the band edges and the permittivity, and pydefect 0.10.1 for the correction", "known_error": "Where two crystals' limits differed by 0.75 eV or more, the one with the lower value had reached the higher measured carrier density in 26 of 26 p-type pairs, mostly against three oxides, and 36 of 47 n-type ones, and in wide gaps the limits can be too hopeful by 0.7 eV or more."}, "notes": ["A limit is the Fermi level at which the first of these native defects costs nothing, and says nothing of whether a dopant dissolves or is shallow.", "The remaining notes are on the crystal's structure and ground state.", "r²SCAN puts Cu's and Ag's filled d levels too high, so such a compound's gap is typically 0.6 to 1.1 eV too narrow, and can close."], "structure": {"cell": {"a": 3.898, "b": 14.682, "c": 10.206}, "sites": [["K", "4c", 0, 0.2519, 0.25], ["Cu", "4c", 0, 0.5328, 0.25], ["Zr", "4a", 0, 0, 0], ["Se", "4c", 0, 0.9328, 0.25], ["Se", "8f", 0, 0.3765, 0.5541]], "relaxed_in": "r²SCAN", "starting_structure": "a calculated one from the Materials Project"}, "values": {"host_band_gap_eV": 1.01, "p_type_limit_above_valence_band_eV": -0.62, "n_type_limit_below_conduction_band_eV": -0.07, "growth_for_these_limits": "the best for each doping", "are_only_lower_bounds": true}, "ground_state": {"method": "r²SCAN", "program": "our DFT code", "energy_above_hull_meV_per_atom": 0, "magnetic_order": "none"}, "notes_on_the_results": {"notes": ["The limits are from vacancies of K, Cu, Zr and Se; interstitial K, Cu, Zr and Se; the antisites Se on K, Se on Cu, Se on Zr, K on Se, Cu on Se, Zr on Se, Zr on K, Zr on Cu, K on Zr and Cu on Zr. Net charges are in brackets, with any spin. With its electrons paired, each is taken at its usual charges, or, if it has none, at growing charges of both signs, up to one that is too great for it, and beyond 4 only as far as its ions' full charges lead. Unpaired electrons are tried where one of those states has a level for them. A listed state needn't be the defect's stable one anywhere in the gap, and at a high charge may include carriers that the host traps beside it. The supercell has 60 atoms, and its images lie 10.2 Å apart. There, at one mean-value k-point, away from Γ, VASP relaxed 90 defect structures with PBEsol, and then, with r²SCAN, each defect's best at each charge that it held. A relaxation stops, often at its first step in the second functional, once it is predicted to gain under 4 meV more in the first or 8 meV in the second, and that gain is counted. One that runs out of steps may have up to 50 meV left. The size correction (after Kumagai and Oba) uses a static permittivity of 8 to 137 by axis, from our DFT code's perturbation theory with r²SCAN. That functional gives this crystal a direct gap of only 0.51 eV, so the permittivity is a rough one, from a coarse k-mesh that avoids the points of high symmetry.", "Aligned by the mean electrostatic potential, HSE06's valence-band top lies 0.39 eV below r²SCAN's, and its conduction-band bottom 0.11 eV above r²SCAN's, whose gap is 0.51 eV with the supercell's settings. The chemical potentials are bounded by the crystal's competing phases, calculated in our DFT code with r²SCAN at 0 K. Any lower form of its own formula is ignored.", "p-type limit: −0.62 eV, counted from the valence-band top into the gap, and so inside the band. Only with the Fermi level there would Zr on Cu (3+) cost nothing. This is in the growth that favours p-type doping most, with chemical potentials, counted from the elements at 0 K, of −2.42 eV for K, −0.38 eV for Cu, −5.08 eV for Zr and −0.02 eV for Se, in equilibrium with solid CuSe from our own calculations, solid K₃CuSe₁₃ (structure by analogy) and solid KCu₂Se₂ from the Materials Project. The limit depends on how stable solid CuSe and solid K₃CuSe₁₃ really are, for which only a predicted structure was used.", "In that growth, with the Fermi level at the valence-band top, the formation energies, in the order in which the donors would pin it, are 1.86 eV for Zr on Cu (3+), 0.75 eV for interstitial Cu (+), 2.43 eV for Zr on K (3+), 1.69 eV for the Se vacancy (2+), 2.56 eV for Se on Cu (3+), 2.93 eV for K on Se (3+), 4.19 eV for interstitial Zr (4+), 7.12 eV for Zr on Se (5+, spin 1/2), 2.97 eV for Zr on K (2+, spin 1/2), 4.58 eV for interstitial Zr (3+, spin 1/2), 1.70 eV for Se on K (+), 7.48 eV for Zr on Se (4+), 2.23 eV for Se on Cu (+), 2.25 eV for interstitial K (+), 7.77 eV for Zr on Se (3+, spin 1/2), 3.27 eV for Cu on Se (+), 8.35 eV for Zr on Se (2+) and 4.23 eV for K on Se (+). Where a defect costs more at a greater charge, by these energies it never takes that charge with the Fermi level in the gap. Zr on Cu (3+) has 4 Se at 2.50 to 2.52 Å, where Cu had 4 Se at 2.40 to 2.44 Å, and lies 0.3 Å off the site.", "n-type limit: −0.07 eV, counted from the conduction-band bottom into the gap, and so inside the band. Only with the Fermi level there would the Cu vacancy (−) cost nothing. By HSE06's edges that is too near the edge to tell whether n-type doping is hindered. This is in the growth that favours n-type doping most, with chemical potentials, counted from the elements at 0 K, of −1.59 eV for K, 0.00 eV for Cu, −2.21 eV for Zr and −1.39 eV for Se, in equilibrium with elemental Cu, solid K₂ZrSe₃ (structure by analogy) and solid KZr₂Se₄ from our own calculations.", "In that growth, with the Fermi level at the conduction-band bottom, the formation energies, in the order in which the acceptors would pin it, are 0.07 eV for the Cu vacancy (−), 0.34 eV for the K vacancy (−), 1.49 eV for the Zr vacancy (4−), 1.28 eV for K on Zr (3−), 1.63 eV for Cu on Zr (3−), 2.42 eV for the Zr vacancy (3−, spin 1/2), 2.00 eV for Cu on Zr (2−, spin 1/2), 3.76 eV for Se on K (3−), 3.48 eV for Se on K (2−, spin 1/2) and 3.30 eV for Se on K (−). Where a defect costs more at a greater charge, by these energies it never takes that charge with the Fermi level in the gap. Around the Cu vacancy (−), its 4 nearest Se (at first 2.40 to 2.44 Å away) move by under 0.05 Å on average.", "Se on K (3+), Se on K (2+), Se on Zr (2+), Se on Zr (+), Cu on Se (3+), Cu on Se (2+) and Zr on Se (6+) are left out, since each doesn't hold that charge here, and takes electrons from the valence band or from distant atoms. K on Se (2+), the Se vacancy (2−), the Se vacancy (−), interstitial Se (2−), interstitial Se (−), Se on Zr (2−), Se on Zr (−), K on Se (−), Cu on Se (−), Zr on Se (2−) and Zr on Se (−) are left out, since each doesn't hold that charge here, and gives electrons to the conduction band or to distant atoms. Whether a defect holds a charge was tested only in PBEsol or r²SCAN, so a state that is left out might be held with the Fermi level between r²SCAN's band edge and HSE06's. Both limits lie beyond r²SCAN's own band edges, so such a state could pin the Fermi level sooner. Cu on K wasn't calculated, being neutral at the ions' usual charges. But such an added ion may take another charge, so a limit may be too hopeful. A hole or an electron in a wide orbital that is made of a band's own states is taken to move with that band's edge from r²SCAN to HSE06. The formation energies above include that change, which is 0.39 eV for the Zr vacancy (3−, spin 1/2) and 0.23 eV for Se on K (3−)."]}, "run_times": {"this_property": ["Our DFT code, r²SCAN single point (12 atoms, 48 k-points): 15 s on 4 vCPUs (Intel Xeon Platinum 8488C).", "Our DFT code, HSE06 single point with band energies (12 atoms, 81 k-points, bands at 3 k-points): 5.0 min on 16 vCPUs (Intel Xeon).", "Our DFT code, r²SCAN single point with band energies (12 atoms, 81 k-points, bands at 4 k-points): 9 s on 4 vCPUs (AMD EPYC).", "Our DFT code, r²SCAN DFPT permittivity and Born charges with their ground state (12 atoms, 48 k-points): 2.6 min on 16 vCPUs (AMD EPYC).", "Our DFT code, r²SCAN DFPT Γ-point phonons with their ground state (12 atoms, 48 k-points): 41 min on 16 vCPUs (Intel Xeon).", "pydefect, finite-size charge corrections, 118 runs: 2 to 5 s each on 4 vCPUs, summing to 6.1 min.", "Its runs, timed or not, include those on the perfect crystal, and any on an element, but not those behind its hull of competing phases."]}}